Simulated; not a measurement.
{"material": "amorphous SiO₂/largely crystalline HfO₂ with an oxide layer of 75% Y and 25% Eu", "family": "dipole layers between amorphous silica and largely crystalline hafnia", "design": {"dopant": "Y", "codopant": "Eu", "share": 25}, "added_cations_1e14_per_cm2": {"Eu": 1.81, "Y": 5.44}, "method": "Learned potentials made this structure. NEP89 quenched the two films, and PET-MAD relaxed them, and then, with every mass set to 25 u, melted the middle of the stack at 5000 K, held it at 3200 K for 4.5 ps, cooled it to 1400 K in 9 ps and then to 100 K, and relaxed it. r²SCAN in VASP at 420 eV (PAW, Γ point, dipole correction) then relaxed it for up to 12 steps, towards 0.12 eV/Å. Atoms tagged 0 stayed where the potentials put them, and those tagged 2 moved as one body. A threshold shift is the vacuum step of a blank, which is the same stack with a layer of HfO₂, less this stack's. The learned potential is poor for open 4f shells, so it melted Y in place of Eu, and only the DFT relaxation tells the two apart. There Eu is trivalent, with its 4f electrons held in the core, so their levels are left out of the gap. Our DFT code has no PAW file of Eu, Gd or Yb with 4f in the core, so VASP calculated these cells. The undoped ones are our DFT code's.", "check_against_measurements": "This method missed its check: for six elements, differences between mean shifts were 0.32 V off, where 0.25 was allowed and predicting no change gives 0.44. That supports a large change's direction, and not its size. The other quantities are unchecked. No measured shift was compared for Eu. Measured with Y alone, in other stacks: −0.14 V for 0.1 nm of its oxide, and −0.22 V for 0.7 nm (Zheng et al., IEEE Transactions on Electron Devices, 2022).", "limits": "There is no silicon channel, gate metal or fixed charge, and the layer was put at the interface by hand. The potentials have no explicit long-range electrostatics. PET-MAD's energies favour large dipoles more than r²SCAN's do, so it probably exaggerates differences between layers. The slab's free faces can set its gap. The melt's height is fixed by an assumed volume for each oxide, which the added thickness mostly repeats.", "note": "This is one small glass. Its step scatters from glass to glass by 0.6 to 1.2 V, depending on the layer, so only the mean of many is a prediction. A state's shares are of its weight inside VASP's PAW spheres, and another division would give other shares.", "zero_of_the_shifts": "The blank only adds HfO₂ to HfO₂, which should shift nothing, yet its vacuum step lies 0.26 ± 0.05 V from that of the stack with no layer, for an unknown cause. So the zero of these shifts is unsure by about that much, and those from the blank were mostly more negative than the measured ones.", "threshold_shift_of_all_cells_V": {"mean": -0.601, "standard_error": 0.073, "cells": 128, "mean_from_the_stack_with_no_layer": -0.336}, "r2SCAN": {"vacuum_step_hafnia_less_silica_eV": -1.131, "slab_gap_eV": 4.211, "highest_filled_state_shares": {"O": 0.94, "Si": 0.01, "Hf": 0.0, "Eu": 0.01, "Y": 0.04}, "lowest_empty_state_shares": {"O": 0.17, "Si": 0.0, "Hf": 0.83, "Eu": 0.0, "Y": 0.0}, "threshold_shift_V": -0.419, "largest_force_left_eV_per_angstrom": 0.277, "dopants": {"Eu": {"effective_coordination_number": 5.68, "oxygen_bond_angstrom": 2.357, "share_of_its_oxygens_on_Si": 0.46, "share_of_its_oxygens_on_Hf": 0.62}, "Y": {"effective_coordination_number": 5.09, "oxygen_bond_angstrom": 2.259, "share_of_its_oxygens_on_Si": 0.54, "share_of_its_oxygens_on_Hf": 0.64}}, "Si_O_Si_bridges": 38, "oxygens_on_one_Si": 20, "O_O_bonds": 0}, "structure_from_the_learned_potentials": {"cell_angstrom": [10.5, 10.5, 29.0], "elements": "O O Si O O O O O O O Si O O O Si Si O O Si Si O O Si Si O O Si O Si Si O Si Si Si Si Si O Si Si O Si O Si O O O O O Si O O O O O O Si O O O O O O O Si O O Si O O O O O Hf O O Hf O O O O O Hf Hf Hf O Hf O O O O Hf O O O Hf O O Hf Hf O O O O O O O Hf O O O Hf Hf Hf O O O O O O O O Hf O O O Hf Hf Hf O Hf O Hf O O Hf O O O O Hf Hf Hf O O O Eu O O O Y Y O O Y O Y Y O Y O O Eu O O", "tags": "01011101001011010000100101111100011100000000010100001111011111011111100021121221221111222221221111221121121221112112212122112112122221121122122111111111111111111111", "positions_angstrom": [[8.918, 8.432, 8.355], [3.276, 10.33, 12.428], [9.775, 1.052, 7.121], [7.991, 10.078, 10.237], [9.67, 6.82, 12.945], [5.61, 0.45, 11.024], [4.837, 8.443, 7.953], [8.326, 8.012, 15.825], [6.283, 1.078, 8.569], [0.777, 1.049, 6.534], [4.845, 5.516, 11.211], [5.702, 6.305, 5.524], [10.221, 2.975, 10.563], [5.07, 6.432, 9.912], [7.134, 6.383, 6.397], [3.217, 8.779, 16.465], [3.78, 4.45, 5.27], [2.109, 9.531, 5.409], [1.842, 8.138, 6.25], [5.511, 2.351, 7.923], [5.841, 5.932, 12.458], [2.535, 3.349, 7.223], [4.111, 5.93, 5.92], [8.724, 3.524, 10.412], [6.579, 3.515, 7.7], [0.149, 0.61, 11.291], [0.347, 1.547, 10.018], [2.104, 1.309, 14.438], [7.276, 8.784, 14.832], [8.724, 8.584, 9.97], [4.159, 5.885, 7.544], [8.142, 3.76, 7.422], [2.794, 3.078, 8.792], [3.372, 0.383, 13.96], [2.074, 4.918, 11.178], [0.313, 7.278, 11.842], [8.94, 2.442, 6.822], [2.239, 0.499, 6.107], [9.228, 8.556, 6.764], [8.087, 7.658, 5.995], [5.133, 6.892, 8.387], [8.111, 5.044, 6.397], [3.501, 2.99, 5.959], [4.367, 2.756, 8.992], [4.866, 2.257, 6.449], [3.446, 9.532, 14.945], [2.849, 6.98, 5.601], [4.976, 3.935, 11.261], [3.508, 9.333, 8.282], [3.264, 0.193, 7.388], [6.653, 6.576, 7.939], [2.259, 8.384, 7.819], [7.77, 7.532, 10.759], [0.833, 5.966, 11.056], [1.418, 7.851, 12.914], [4.383, 9.871, 11.265], [0.204, 7.961, 6.307], [2.433, 4.404, 9.68], [7.642, 2.179, 10.63], [3.318, 5.974, 11.669], [4.907, 8.5, 11.88], [10.088, 2.202, 14.33], [8.663, 4.085, 8.933], [6.888, 0.785, 10.066], [3.562, 9.712, 9.854], [8.242, 4.568, 11.52], [0.56, 1.129, 15.065], [1.826, 1.895, 9.397], [10.159, 8.356, 10.776], [9.102, 10.183, 6.512], [2.8, 1.732, 5.176], [9.939, 0.973, 8.741], [10.33, 8.14, 23.397], [2.882, 2.442, 18.981], [4.943, 5.585, 20.09], [6.83, 2.892, 23.399], [1.613, 5.103, 20.22], [1.583, 4.185, 23.771], [3.33, 1.417, 22.01], [8.785, 4.736, 17.86], [10.328, 9.391, 21.813], [3.33, 2.891, 23.397], [4.648, 1.456, 18.526], [1.73, 5.584, 16.643], [3.455, 5.5, 17.903], [8.513, 6.759, 17.518], [8.58, 1.746, 23.824], [3.33, 6.668, 22.012], [6.831, 6.667, 22.011], [8.579, 9.435, 23.771], [8.58, 5.555, 22.299], [8.622, 9.728, 20.096], [10.331, 6.669, 22.008], [1.579, 1.744, 23.822], [10.238, 4.559, 19.492], [7.065, 7.781, 18.568], [1.64, 0.18, 20.161], [10.022, 8.128, 20.054], [3.33, 8.141, 23.399], [5.08, 1.745, 23.823], [4.851, 0.16, 20.166], [8.136, 8.925, 13.409], [10.33, 1.418, 22.011], [6.698, 0.704, 18.517], [1.585, 4.229, 15.316], [5.081, 6.995, 23.823], [7.659, 6.912, 12.624], [6.829, 9.39, 21.815], [10.329, 4.142, 21.817], [5.544, 3.68, 14.563], [6.663, 9.52, 19.615], [6.277, 1.64, 15.24], [6.832, 8.14, 23.398], [4.487, 7.851, 16.781], [9.09, 6.226, 19.966], [5.076, 4.186, 23.772], [8.577, 4.187, 23.773], [6.458, 5.825, 16.939], [6.83, 1.418, 22.012], [0.925, 4.28, 17.919], [8.582, 6.994, 23.824], [5.08, 0.304, 22.298], [9.589, 2.672, 19.406], [0.008, 10.184, 14.52], [3.33, 4.141, 21.814], [3.43, 4.316, 19.599], [5.191, 6.712, 18.36], [1.579, 0.305, 22.296], [4.791, 8.279, 19.527], [5.08, 5.555, 22.299], [5.079, 9.435, 23.772], [8.579, 0.306, 22.298], [6.83, 4.14, 21.816], [7.719, 2.676, 16.282], [2.971, 9.181, 19.771], [1.578, 9.435, 23.77], [1.497, 7.924, 19.898], [9.891, 8.028, 18.111], [3.33, 9.389, 21.814], [10.33, 2.891, 23.399], [5.874, 5.614, 15.057], [1.579, 5.555, 22.299], [1.579, 6.995, 23.824], [7.422, 1.716, 13.496], [7.756, 5.229, 14.223], [6.648, 3.511, 12.569], [6.238, 7.595, 14.318], [1.95, 7.764, 16.09], [2.992, 9.806, 17.731], [0.9, 1.583, 18.681], [10.456, 7.988, 14.845], [0.556, 1.248, 16.648], [3.881, 5.791, 14.644], [3.61, 7.584, 13.332], [4.813, 1.635, 16.612], [7.538, 2.841, 18.43], [3.216, 3.546, 14.078], [10.238, 6.109, 16.093], [9.178, 0.552, 12.866], [6.684, 10.151, 15.361], [4.555, 1.449, 13.954], [9.366, 4.017, 15.493], [2.07, 3.826, 12.325], [5.394, 3.179, 19.038]]}, "structure_after_r2SCAN": {"cell_angstrom": [10.5, 10.5, 29.0], "elements": "O O Si O O O O O O O Si O O O Si Si O O Si Si O O Si Si O O Si O Si Si O Si Si Si Si Si O Si Si O Si O Si O O O O O Si O O O O O O Si O O O O O O O Si O O Si O O O O O Hf O O Hf O O O O O Hf Hf Hf O Hf O O O O Hf O O O Hf O O Hf Hf O O O O O O O Hf O O O Hf Hf Hf O O O O O O O O Hf O O O Hf Hf Hf O Hf O Hf O O Hf O O O O Hf Hf Hf O O O Eu O O O Y Y O O Y O Y Y O Y O O Eu O O", "tags": "01011101001011010000100101111100011100000000010100001111011111011111100021121221221111222221221111221121121221112112212122112112122221121122122111111111111111111111", "positions_angstrom": [[8.918, 8.432, 8.355], [3.158, 10.582, 12.223], [9.775, 1.052, 7.121], [7.976, 10.096, 10.226], [9.556, 6.938, 12.878], [5.602, 0.492, 11.005], [4.837, 8.443, 7.953], [8.227, 8.163, 15.651], [6.283, 1.078, 8.569], [0.777, 1.049, 6.534], [4.728, 5.597, 11.206], [5.702, 6.305, 5.524], [10.247, 2.958, 10.538], [5.024, 6.498, 9.919], [7.134, 6.383, 6.397], [3.097, 9.029, 16.205], [3.78, 4.45, 5.27], [2.109, 9.531, 5.409], [1.842, 8.138, 6.25], [5.511, 2.351, 7.923], [5.742, 6.0, 12.432], [2.535, 3.349, 7.223], [4.111, 5.93, 5.92], [8.761, 3.524, 10.409], [6.579, 3.515, 7.7], [0.164, 0.57, 11.252], [0.372, 1.527, 10.006], [2.011, 1.486, 14.276], [7.116, 8.921, 14.716], [8.676, 8.593, 9.946], [4.159, 5.885, 7.544], [8.142, 3.76, 7.422], [2.794, 3.078, 8.792], [3.281, 0.593, 13.75], [1.987, 4.966, 11.115], [0.229, 7.317, 11.786], [8.94, 2.442, 6.822], [2.239, 0.499, 6.107], [9.228, 8.556, 6.764], [8.087, 7.658, 5.995], [5.133, 6.892, 8.387], [8.111, 5.044, 6.397], [3.501, 2.99, 5.959], [4.367, 2.756, 8.992], [4.866, 2.257, 6.449], [3.358, 9.741, 14.698], [2.849, 6.98, 5.601], [4.798, 4.009, 11.244], [3.508, 9.333, 8.282], [3.264, 0.193, 7.388], [6.653, 6.576, 7.939], [2.259, 8.384, 7.819], [7.694, 7.558, 10.711], [0.728, 5.996, 11.0], [1.327, 7.92, 12.837], [4.326, 9.972, 11.235], [0.204, 7.961, 6.307], [2.389, 4.43, 9.633], [7.676, 2.162, 10.619], [3.201, 6.058, 11.635], [4.781, 8.619, 11.94], [9.983, 2.362, 13.869], [8.663, 4.085, 8.933], [6.881, 0.798, 10.055], [3.556, 9.738, 9.823], [8.258, 4.554, 11.51], [0.419, 1.386, 14.763], [1.849, 1.884, 9.392], [10.106, 8.394, 10.724], [9.102, 10.183, 6.512], [2.8, 1.732, 5.176], [9.939, 0.973, 8.741], [10.215, 8.651, 23.065], [2.87, 2.898, 18.74], [4.804, 6.028, 19.816], [6.715, 3.403, 23.067], [1.503, 5.622, 19.915], [1.468, 4.696, 23.439], [3.215, 1.928, 21.678], [8.769, 5.031, 17.638], [10.213, 9.902, 21.481], [3.215, 3.402, 23.065], [4.627, 1.95, 18.306], [1.725, 5.779, 16.311], [3.37, 5.896, 17.634], [8.393, 7.029, 17.366], [8.465, 2.257, 23.492], [3.215, 7.179, 21.68], [6.716, 7.178, 21.679], [8.463, 9.946, 23.439], [8.465, 6.066, 21.966], [8.499, 10.059, 19.728], [10.216, 7.18, 21.676], [1.464, 2.255, 23.49], [10.176, 4.935, 19.231], [6.957, 8.129, 18.323], [1.564, 0.68, 19.828], [9.925, 8.549, 19.741], [3.215, 8.652, 23.066], [4.964, 2.256, 23.491], [4.758, 0.612, 19.863], [7.963, 9.058, 13.285], [10.214, 1.929, 21.679], [6.614, 1.09, 18.208], [1.466, 4.316, 15.106], [4.966, 7.506, 23.491], [7.547, 7.022, 12.601], [6.714, 9.901, 21.483], [10.214, 4.653, 21.485], [5.492, 3.798, 14.506], [6.544, 9.911, 19.303], [6.185, 1.755, 15.186], [6.716, 8.651, 23.066], [4.418, 8.187, 16.527], [8.983, 6.614, 19.666], [4.961, 4.696, 23.44], [8.461, 4.698, 23.441], [6.384, 6.084, 16.809], [6.715, 1.929, 21.679], [0.953, 4.536, 17.728], [8.467, 7.505, 23.492], [4.965, 0.815, 21.966], [9.59, 3.04, 19.17], [-0.11, 10.384, 14.396], [3.215, 4.652, 21.481], [3.278, 4.78, 19.323], [5.098, 7.115, 18.108], [1.464, 0.816, 21.964], [4.672, 8.732, 19.212], [4.965, 6.066, 21.967], [4.964, 9.946, 23.44], [8.463, 0.817, 21.966], [6.714, 4.651, 21.483], [7.637, 2.885, 16.082], [2.848, 9.655, 19.462], [1.463, 9.946, 23.437], [1.394, 8.414, 19.685], [9.835, 8.301, 17.811], [3.215, 9.9, 21.482], [10.215, 3.402, 23.067], [5.797, 5.715, 14.964], [1.464, 6.066, 21.967], [1.464, 7.506, 23.491], [7.275, 1.704, 13.458], [7.657, 5.406, 14.114], [6.55, 3.531, 12.478], [6.108, 7.695, 14.239], [1.93, 7.93, 15.757], [2.714, 10.05, 17.406], [0.886, 2.083, 18.298], [10.355, 8.192, 14.73], [0.266, 1.808, 16.296], [3.753, 5.863, 14.642], [3.472, 7.674, 13.348], [4.552, 1.871, 16.381], [7.534, 3.184, 18.204], [3.18, 3.645, 13.954], [10.275, 6.3, 15.885], [9.025, 0.614, 12.664], [6.505, 10.255, 15.308], [4.501, 1.62, 13.778], [9.413, 4.165, 15.239], [1.957, 3.87, 12.25], [5.426, 3.638, 18.717]]}, "run_times": ["melt and quench of 2 cells with the learned potential PET-MAD, 64 runs (164 atoms): 2,312 to 5,777 s each on 4 vCPUs (AMD EPYC, Intel Xeon).", "r²SCAN relaxation in VASP, 128 runs (164 atoms): 1,114 to 4,416 s each on 16 vCPUs (AMD EPYC, Intel Xeon).", "HSE06 single point in VASP, 4 runs (164 atoms): 1,417 to 2,151 s each on 16 vCPUs (AMD EPYC)."]}